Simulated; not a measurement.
{"formula": "Ba2Ir3O9", "space_group": "I23", "property": "pair of antisites", "of": {"defect": "Ba and Ir on each other's sites", "charge": 0}, "method": {"name": "r²SCAN supercell, relaxed in a fixed cell", "program": "dft", "known_error": "It wasn't checked against measurement; in our tests larger cells changed it by up to 0.52 eV, and may change it by more where the two atoms aren't neighbours or leave their sites."}, "notes": ["The values leave out spin–orbit coupling.", "The remaining notes are on the crystal's structure and ground state.", "Without a U, r²SCAN can turn an insulating oxide or halide with moments into a metal.", "The magnetic orders were compared without spin–orbit coupling, which is strong on Ir, and can change which is lowest.", "r²SCAN can give a metal moments that are too large, or that the real one lacks, and can choose the wrong order."], "caution": "Some of these results are doubtful; see the notes after them.", "values": {"energy_to_exchange_two_nearby_atoms_eV": null}, "structure": {"cell": {"a": 9.455}, "sites": [["Ba", "8c", 0.1893, 0.1893, 0.1893], ["Ir", "12e", 0.3435, 0.5, 0], ["O", "12d", 0.3594, 0, 0], ["O", "24f", 0.0154, 0.3433, 0.7053]], "relaxed_in": "r²SCAN", "starting_structure": "a calculated one from the Materials Project"}, "ground_state": {"method": "r²SCAN", "program": "dft", "energy_above_hull_meV_per_atom": 0, "magnetic_order": "antiferromagnetic"}, "notes_on_the_results": {"notes": ["Those differ slightly, which adds to the error of any difference between the runs, and can by itself fail a check.", "Its energy isn't settled. It changes the moments of atoms over 5.2 Å away by up to 0.5 μB, so the supercell has left the crystal's magnetic state. In a supercell of 56 atoms that repeats every 8.2 Å, the calculation gave 6.38 eV for the exchange of Ba–Ir (3.45 Å). The cell's net moment changed by 0.86 μB. A lone swap's energy in this crystal may be very different, so nothing here counts as a value. A learned potential (PET-OMat) gave DFT its first guess.", "The remaining notes are on the crystal's structure and ground state.", "In its magnetic order, a distortion shifts atoms by up to 0.02 Å, which is averaged out in the structure that is given.", "Spin–orbit coupling takes the ground state's density of states at the Fermi level from 0.33 to 0.49 per eV per atom.", "Spin–orbit coupling takes the ground state's largest spin moment from 0.42 to 0.13 μB."]}, "run_times": {"this_property": ["The learned potential PET-OMat, relaxations of a supercell with an antisite pair (56 atoms, 12 defect positions): 1.8 min on 16 vCPUs (AMD EPYC).", "r²SCAN relaxation in a fixed cell (56 atoms, 18 k-points, spin-polarised, 9 steps): 22 min on 16 vCPUs (AMD EPYC).", "r²SCAN relaxation in a fixed cell, 5 runs (56 atoms, 18 k-points, spin-polarised): from 49 min (8 steps) to 59 min (10 steps) on 32 vCPUs (AMD EPYC), summing to 4.4 h.", "r²SCAN single point, 33 runs (56 atoms, spin-polarised): from 35 s (18 k-points) to 15 min (180 k-points) on 16 vCPUs (AMD EPYC), summing to 68 min.", "r²SCAN relaxation in a fixed cell, 11 runs (56 atoms, 18 k-points, spin-polarised): from 76 s (7 steps) to 3.2 min (12 steps) on 16 vCPUs (AMD EPYC), summing to 25 min.", "r²SCAN relaxation in a fixed cell, with its SCF unconverged, 5 runs (56 atoms, 18 k-points, spin-polarised): from 11 min to 17 min (1 step) on 16 vCPUs (AMD EPYC), summing to 67 min.", "Together these used 189 vCPU-hours.", "Its runs, timed or not, include those on the perfect crystal."]}}